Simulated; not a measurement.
{"formula": "Y2Zr2O5Se2", "space_group": "I4/mmm", "property": "band gap under pressure", "method": {"name": "r²SCAN, from cells of slightly less and more volume with the shape and atoms relaxed, at 0 K", "program": "dft", "known_error": "In our tests of r²SCAN on nine mostly stiff crystals without moments, the gap's dE/d ln V was on average 1.0 eV from the measured one and its dE/dP 7 meV per GPa, though a soft crystal's error per GPa can be many times that."}, "notes": ["The remaining notes are on the crystal's structure and ground state.", "The gap in r²SCAN is typically 20 to 30% too narrow, by our tests."], "structure": {"cell": {"a": 3.957, "c": 24.482}, "sites": [["Y", "4e", 0, 0, 0.3334], ["Zr", "4e", 0, 0, 0.08], ["O", "2a", 0, 0, 0], ["O", "8g", 0, 0.5, 0.1044], ["Se", "4e", 0, 0, 0.2069]], "relaxed_in": "r²SCAN", "starting_structure": "a calculated one from the Alexandria database"}, "values": {"gap_slope_with_pressure_meV_per_GPa": -9.6, "gap_slope_with_log_volume_eV": 1.17, "least_direct_gap_slope_with_log_volume_eV": 1.17, "hydrostatic_bulk_modulus_GPa": 121}, "ground_state": {"method": "r²SCAN", "program": "dft", "energy_above_hull_meV_per_atom": 43, "band_gap_eV": 2.09, "magnetic_order": "none"}, "notes_on_the_results": {"notes": ["With 2% less and more volume (steps of 0.02 in ln V), and the shape and atoms relaxed, the pressure changes by +2.58 and −2.27 GPa, which is a bulk modulus of 121 GPa. Each 1% of volume changes a by 0.29% and c by 0.41%.", "The r²SCAN gap changes by −24 meV when squeezed and by +22 meV when stretched, so dE/d ln V is 1.17 eV and dE/dP is −9.6 meV per GPa.", "The gap stays direct, so the least direct gap has nearly the same slope."]}, "run_times": {"this_property": ["r²SCAN relaxation in a fixed cell, 7 runs (11 atoms, 200 k-points): from 8 s (3 steps) to 15 s (4 steps) on 16 vCPUs (AMD EPYC), summing to 84 s.", "r²SCAN single point with band energies, 3 runs (11 atoms, 49 k-points): from 11 s (bands at 29 k-points) to 12 s (bands at 26 k-points) on 4 vCPUs (AMD EPYC), summing to 35 s.", "Together these used 25 vCPU-minutes."]}}